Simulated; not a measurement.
{"material": "Ta(110) on TaN-ended Ta₂N(10−11) (ε-Fe₂N structure)", "family": "metal films on conducting carbides and nitrides", "design": {"metal": "Ta(110)", "substrate": "Ta2N(10-11):TaN"}, "interface": "Ta(110) on TaN-ended Ta₂N(10−11) (ε-Fe₂N structure)", "metal_structure": "bcc", "model": "A clean film on a clean face, at 0 K. It is strained to a common cell with at least six of its atoms to a layer, and never to a smaller one or a multiple of that, even where the two lattices match, so it usually meets the face at many different sites. The work of adhesion is the work to part them, or twice the metal's surface energy if that is less. The contact angle follows from it by the Young–Dupré equation.", "method": "r²SCAN+rVV10 with PAW at 450 eV, in the DFT code. The learned potential PET-MAD searched for the face's reconstruction and the film's placing, and DFT relaxed the lowest that it found, with the ceramic's lower half held and the film's outer layers rigid. There is no dipole correction. Each material's crystal and surface energy, and an insulator's band edges, were calculated once beforehand, and aren't among this design's timed runs.", "check_against_measurements": {"summary": "The work of adhesion was compared with published wetting, mostly read at second hand (Samsonov 1980, Xiao 1996, Nicholas 1998, Frage 2002, and others). Nearly all is of liquid drops, whose works were divided by 0.78, the median ratio of the liquids' measured tensions to the calculated surface energies. Only six pairs on these crystals were scored, too few for a verdict. Changes between Ag, Cu, Co and Ni on TiN were 0.89 J/m² off, against 1.68 for predicting none. The one change of substrate was 2.7 J/m² off, against a single doubtful angle for Co on ZrN, so the least change is supported only for a change of metal. On TiN and TiC, Ag, Cu, Co and Sn came out 0.5 to 1.2 J/m² too high. Pairs that reacted in the laboratory or were disputed were left out, though some are allowed here, such as Co on TiC. The angle was not scored, and the height is unchecked. Those six are all on the rock salt structure. Two that were found later, Cu on Mo₂C and Ag on Ti₂SnC, were missed by 0.1 and 0.2 J/m². The second was calculated to wet fully, so its value is just twice silver's surface energy. The other structures are unchecked, as are films of Sb, Bi and compounds.", "properties": {"work of adhesion": {"bar": "missed, with an error in a change of 1.30 J/m² where at most 0.45 was allowed, on 4 independent changes where 8 were needed", "least_change_taken_as_resolved": "1.5 J/m²"}}}, "warnings": ["This face's ending names its highest atoms, or an ionic crystal's highest cation, which needn't make up its whole outer plane."], "caution": "Some of these results are doubtful; see the notes after them.", "work_of_adhesion_J_per_m2": 3.71, "work_to_part_J_per_m2": 3.71, "work_to_part_before_sides_relax_J_per_m2": 5.4, "work_to_part_by_PET_MAD_J_per_m2": 3.19, "given_back_as_sides_relax_J_per_m2": {"film": 1.41, "ceramic": 0.28}, "contact_angle_degrees": 73, "metal_surface_energy_J_per_m2": 2.86, "ceramic_surface_energy_mean_of_both_faces_J_per_m2": 3.28, "first_layer_above_highest_ceramic_atom_angstrom": 1.75, "first_layer_to_nearest_ceramic_atom": {"Ta–Ta": {"least_angstrom": 2.54, "mean_angstrom": 2.87, "film_atoms": 14, "film_atoms_near_the_least": 5, "near_means_within_angstrom": 0.35}, "Ta–N": {"least_angstrom": 2.15, "mean_angstrom": 2.65, "film_atoms": 14, "film_atoms_near_the_least": 9, "near_means_within_angstrom": 0.35}}, "in_the_top_angstrom_of_a_cell_of_the_bare_face": "2 N and 2 Ta", "area_angstrom2": 106.4, "film_principal_strains": [0.0086, -0.019], "angle_as_laid_between_film_shortest_in_plane_bond_and_face_shortest_repeat_degrees": 20.0, "k_mesh": [4, 2, 1], "crystals": ["Ta₂N is indexed in P-31m, with a = 5.279 Å, c = 4.921 Å, as DFT relaxed it. It started from the Materials Project's entry mp-1079438, which PET-MAD relaxed first."], "structure_relaxed_by_PET_MAD": {"cell_angstrom": [[-5.286, 4.913, 0.0], [-11.078, -9.826, 0.0], [0.0, 0.0, 29.16]], "elements": ["Ta", "Ta", "Ta", "Ta", "Ta", "Ta", "Ta", "Ta", "Ta", "N", "N", "N", "Ta", "Ta", "Ta", "N", "N", "N", "Ta", "Ta", "Ta", "N", "N", "N", "Ta", "Ta", "Ta", "Ta", "Ta", "Ta", "Ta", "Ta", "Ta", "Ta", "Ta", "Ta", "N", "N", "N", "Ta", "Ta", "Ta", "N", "N", "N", "Ta", "Ta", "Ta", "N", "N", "N", "Ta", "Ta", "Ta", "Ta", "Ta", "Ta", "Ta", "Ta", "Ta", "Ta", "Ta", "Ta", "N", "N", "N", "Ta", "Ta", "Ta", "N", "N", "N", "Ta", "Ta", "Ta", "N", "N", "N", "Ta", "Ta", "Ta", "Ta", "Ta", "Ta", "Ta", "Ta", "Ta", "Ta", "Ta", "Ta", "Ta", "Ta", "Ta", "Ta", "Ta", "Ta", "Ta", "Ta", "Ta", "Ta", "Ta", "Ta", "Ta", "Ta", "Ta", "Ta", "Ta", "Ta", "Ta", "Ta", "Ta", "Ta", "Ta", "Ta", "Ta", "Ta", "Ta", "Ta", "Ta", "Ta", "Ta", "Ta", "Ta", "Ta", "Ta", "Ta", "Ta", "Ta", "Ta", "Ta", "Ta", "Ta", "Ta", "Ta", "Ta", "Ta", "Ta"], "positions_angstrom": [[-9.356, -3.283, 5.5], [-11.287, -8.196, 5.5], [-7.426, 1.63, 5.5], [-11.977, -2.789, 5.998], [-2.83, 2.124, 5.998], [-4.76, -2.789, 5.998], [-9.0, -5.879, 6.497], [-5.138, 3.947, 6.497], [-7.069, -0.966, 6.497], [-6.941, -5.761, 6.634], [-14.158, -5.761, 6.634], [-5.01, -0.848, 6.634], [-10.133, -0.786, 6.986], [-12.064, -5.699, 6.986], [-2.916, -0.786, 6.986], [-8.636, -2.254, 7.172], [-10.567, -7.167, 7.172], [-6.705, 2.659, 7.172], [-14.401, -3.817, 7.468], [-5.253, 1.096, 7.468], [-7.184, -3.817, 7.468], [-12.257, -3.701, 7.834], [-3.11, 1.212, 7.834], [-5.041, -3.701, 7.834], [-10.11, -3.59, 8.128], [-12.04, -8.503, 8.128], [-8.179, 1.324, 8.128], [-12.45, -1.741, 8.697], [-14.381, -6.654, 8.697], [-5.233, -1.741, 8.697], [-8.184, -1.52, 9.16], [-10.115, -6.433, 9.16], [-6.253, 3.393, 9.16], [-12.456, -4.559, 9.782], [-3.309, 0.354, 9.782], [-5.24, -4.559, 9.782], [-10.319, -4.453, 10.05], [-1.171, 0.46, 10.05], [-8.388, 0.46, 10.05], [-15.393, -4.355, 10.318], [-6.248, 0.561, 10.323], [-8.172, -4.343, 10.337], [-6.688, -5.863, 10.633], [-13.902, -5.867, 10.632], [-4.772, -0.954, 10.641], [-10.505, -2.481, 10.932], [-12.438, -7.4, 10.941], [-3.303, -2.47, 10.937], [-8.389, -2.375, 11.181], [-10.307, -7.313, 11.172], [-6.464, 2.523, 11.178], [-8.174, -7.204, 11.382], [-4.333, 2.632, 11.377], [-6.268, -2.286, 11.444], [-8.55, -0.395, 12.012], [-10.468, -5.344, 11.998], [-1.334, -0.416, 12.012], [-6.278, -5.12, 12.6], [-13.525, -5.117, 12.6], [-4.428, -0.171, 12.605], [-8.567, -3.248, 13.196], [-10.441, -8.205, 13.18], [-6.617, 1.68, 13.207], [-13.6, -3.152, 13.324], [-4.494, 1.805, 13.322], [-6.468, -3.169, 13.492], [-11.53, -3.165, 13.695], [-2.398, 1.791, 13.639], [-4.361, -3.056, 13.697], [-9.983, -4.648, 13.968], [-0.836, 0.344, 14.01], [-8.112, 0.401, 13.99], [-8.471, -6.164, 14.196], [-4.67, 3.707, 14.217], [-6.665, -1.151, 14.249], [-11.676, -1.214, 14.592], [-13.662, -6.107, 14.592], [-4.595, -1.101, 14.581], [-9.613, -0.959, 14.637], [-11.541, -5.981, 14.648], [-2.463, -0.929, 14.653], [-13.899, -7.44, 16.494], [-16.664, -6.694, 16.719], [-16.37, -9.425, 16.427], [-19.151, -5.43, 17.164], [-18.932, -8.645, 16.063], [-19.118, -11.52, 16.704], [-21.318, -7.235, 16.528], [-23.05, -9.111, 15.564], [-22.65, -12.158, 16.516], [-25.858, -8.924, 15.998], [-25.406, -11.701, 16.756], [-25.091, -14.483, 16.304], [-27.847, -10.477, 17.16], [-16.736, -3.826, 16.102], [-12.743, -6.719, 19.078], [-15.24, -5.637, 18.909], [-15.329, -8.457, 18.955], [-17.807, -4.596, 19.096], [-18.033, -7.519, 18.943], [-18.004, -10.269, 18.891], [-20.705, -6.459, 19.123], [-20.754, -9.337, 18.609], [-20.864, -12.003, 18.931], [-23.4, -8.153, 18.772], [-23.53, -10.883, 18.901], [-23.729, -13.604, 18.951], [-26.166, -9.827, 19.082], [-26.415, -12.665, 18.973], [-13.978, -7.602, 21.33], [-16.657, -6.549, 21.33], [-16.73, -9.357, 21.33], [-19.336, -5.496, 21.33], [-19.409, -8.304, 21.33], [-19.481, -11.111, 21.33], [-22.088, -7.251, 21.33], [-22.16, -10.059, 21.33], [-22.232, -12.866, 21.33], [-24.839, -9.006, 21.33], [-24.912, -11.813, 21.33], [-24.984, -14.621, 21.33], [-27.591, -10.76, 21.33], [-16.585, -3.742, 21.33], [-12.602, -6.725, 23.66], [-15.282, -5.672, 23.66], [-15.354, -8.479, 23.66], [-17.961, -4.619, 23.66], [-18.033, -7.427, 23.66], [-18.105, -10.234, 23.66], [-20.712, -6.374, 23.66], [-20.784, -9.181, 23.66], [-20.857, -11.989, 23.66], [-23.464, -8.128, 23.66], [-23.536, -10.936, 23.66], [-23.608, -13.744, 23.66], [-26.215, -9.883, 23.66], [-26.287, -12.691, 23.66]]}, "structure_relaxed_by_DFT": {"cell_angstrom": [[-5.286, 4.913, 0.0], [-11.078, -9.826, 0.0], [0.0, 0.0, 29.16]], "elements": ["Ta", "Ta", "Ta", "Ta", "Ta", "Ta", "Ta", "Ta", "Ta", "N", "N", "N", "Ta", "Ta", "Ta", "N", "N", "N", "Ta", "Ta", "Ta", "N", "N", "N", "Ta", "Ta", "Ta", "Ta", "Ta", "Ta", "Ta", "Ta", "Ta", "Ta", "Ta", "Ta", "N", "N", "N", "Ta", "Ta", "Ta", "N", "N", "N", "Ta", "Ta", "Ta", "N", "N", "N", "Ta", "Ta", "Ta", "Ta", "Ta", "Ta", "Ta", "Ta", "Ta", "Ta", "Ta", "Ta", "N", "N", "N", "Ta", "Ta", "Ta", "N", "N", "N", "Ta", "Ta", "Ta", "N", "N", "N", "Ta", "Ta", "Ta", "Ta", "Ta", "Ta", "Ta", "Ta", "Ta", "Ta", "Ta", "Ta", "Ta", "Ta", "Ta", "Ta", "Ta", "Ta", "Ta", "Ta", "Ta", "Ta", "Ta", "Ta", "Ta", "Ta", "Ta", "Ta", "Ta", "Ta", "Ta", "Ta", "Ta", "Ta", "Ta", "Ta", "Ta", "Ta", "Ta", "Ta", "Ta", "Ta", "Ta", "Ta", "Ta", "Ta", "Ta", "Ta", "Ta", "Ta", "Ta", "Ta", "Ta", "Ta", "Ta", "Ta", "Ta", "Ta", "Ta"], "positions_angstrom": [[-9.356, -3.283, 5.5], [-11.287, -8.196, 5.5], [-7.426, 1.63, 5.5], [-11.977, -2.789, 5.998], [-2.83, 2.124, 5.998], [-4.76, -2.789, 5.998], [-9.0, -5.879, 6.497], [-5.138, 3.947, 6.497], [-7.069, -0.966, 6.497], [-6.941, -5.761, 6.634], [-14.158, -5.761, 6.634], [-5.01, -0.848, 6.634], [-10.133, -0.786, 6.986], [-12.064, -5.699, 6.986], [-2.916, -0.786, 6.986], [-8.636, -2.254, 7.172], [-10.567, -7.167, 7.172], [-6.705, 2.659, 7.172], [-14.401, -3.817, 7.468], [-5.253, 1.096, 7.468], [-7.184, -3.817, 7.468], [-12.257, -3.701, 7.834], [-3.11, 1.212, 7.834], [-5.041, -3.701, 7.834], [-10.11, -3.59, 8.128], [-12.04, -8.503, 8.128], [-8.179, 1.324, 8.128], [-12.45, -1.741, 8.697], [-14.381, -6.654, 8.697], [-5.233, -1.741, 8.697], [-8.184, -1.52, 9.16], [-10.115, -6.433, 9.16], [-6.253, 3.393, 9.16], [-12.456, -4.559, 9.782], [-3.309, 0.354, 9.782], [-5.24, -4.559, 9.782], [-10.319, -4.453, 10.05], [-1.171, 0.46, 10.05], [-8.388, 0.46, 10.05], [-15.392, -4.354, 10.3], [-6.252, 0.562, 10.311], [-8.174, -4.347, 10.313], [-6.698, -5.874, 10.604], [-13.913, -5.879, 10.609], [-4.776, -0.964, 10.621], [-10.51, -2.486, 10.92], [-12.446, -7.406, 10.935], [-3.309, -2.479, 10.949], [-8.39, -2.388, 11.173], [-10.315, -7.318, 11.153], [-6.468, 2.52, 11.163], [-8.179, -7.208, 11.362], [-4.337, 2.627, 11.372], [-6.266, -2.29, 11.431], [-8.588, -0.403, 12.0], [-10.499, -5.356, 11.975], [-1.362, -0.422, 11.997], [-6.281, -5.135, 12.56], [-13.549, -5.121, 12.571], [-4.45, -0.18, 12.585], [-8.581, -3.264, 13.158], [-10.457, -8.198, 13.152], [-6.632, 1.677, 13.187], [-13.623, -3.154, 13.29], [-4.514, 1.788, 13.305], [-6.49, -3.177, 13.453], [-11.536, -3.126, 13.621], [-2.414, 1.809, 13.614], [-4.378, -3.055, 13.67], [-10.017, -4.632, 13.927], [-0.865, 0.343, 13.965], [-8.142, 0.379, 13.952], [-8.507, -6.148, 14.139], [-4.671, 3.719, 14.165], [-6.675, -1.151, 14.197], [-11.709, -1.171, 14.549], [-13.687, -6.096, 14.588], [-4.615, -1.102, 14.594], [-9.629, -0.982, 14.651], [-11.583, -5.974, 14.587], [-2.484, -0.969, 14.595], [-13.968, -7.464, 16.451], [-16.706, -6.748, 16.621], [-16.39, -9.458, 16.394], [-19.156, -5.472, 17.106], [-18.952, -8.692, 16.007], [-19.082, -11.548, 16.659], [-21.338, -7.241, 16.48], [-23.105, -9.069, 15.478], [-22.768, -12.181, 16.434], [-25.902, -8.897, 15.923], [-25.471, -11.765, 16.646], [-25.148, -14.525, 16.288], [-27.872, -10.525, 17.097], [-16.759, -3.852, 16.041], [-12.768, -6.755, 18.991], [-15.291, -5.686, 18.855], [-15.362, -8.483, 18.884], [-17.846, -4.618, 19.011], [-18.068, -7.574, 18.861], [-18.041, -10.32, 18.854], [-20.729, -6.5, 19.043], [-20.749, -9.35, 18.53], [-20.91, -12.029, 18.837], [-23.431, -8.217, 18.666], [-23.566, -10.907, 18.823], [-23.73, -13.614, 18.872], [-26.192, -9.822, 18.987], [-26.402, -12.702, 18.872], [-14.0, -7.634, 21.204], [-16.679, -6.582, 21.204], [-16.751, -9.389, 21.204], [-19.358, -5.529, 21.204], [-19.43, -8.336, 21.204], [-19.503, -11.144, 21.204], [-22.11, -7.283, 21.204], [-22.182, -10.091, 21.204], [-22.254, -12.898, 21.204], [-24.861, -9.038, 21.204], [-24.933, -11.846, 21.204], [-25.006, -14.653, 21.204], [-27.612, -10.793, 21.204], [-16.607, -3.774, 21.204], [-12.624, -6.757, 23.534], [-15.303, -5.704, 23.534], [-15.376, -8.512, 23.534], [-17.982, -4.651, 23.534], [-18.055, -7.459, 23.534], [-18.127, -10.266, 23.534], [-20.734, -6.406, 23.534], [-20.806, -9.214, 23.534], [-20.878, -12.021, 23.534], [-23.485, -8.161, 23.534], [-23.558, -10.968, 23.534], [-23.63, -13.776, 23.534], [-26.237, -9.915, 23.534], [-26.309, -12.723, 23.534]]}, "notes_on_the_results": {"warnings": ["The first layer's atoms have moved sideways against one another by 0.6 Å in rms, so that layer has turned or rearranged under the rest of the film, and the results are for that structure. In PET-MAD this placing takes 3.19 J/m² to part, against a median of 3.17 for all 16."]}, "run_times": ["search of a film's placings with PET-MAD (137 atoms): 87 s on 16 vCPUs (AMD EPYC).", "r²SCAN+rVV10 relaxation of a slab, 6 runs (56 to 137 atoms): 55 to 895 s each on 16 vCPUs (AMD EPYC)."]}